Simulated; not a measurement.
{"material": "amorphous Si₄₀H₃₀N₃₀ at 1.985 g/cm³", "family": "covalent amorphous films", "design": {"base": "Si", "second": "H", "second_percent": 30, "third": "N", "third_percent": 30, "fourth": null, "fourth_percent": 0, "packing": 79}, "nominal_atomic_percent": {"H": 30.0, "N": 30.0, "Si": 40.0}, "method": "One cell of this glass, which learned potentials quenched from the melt and DFT then relaxed. One cell's values scatter about the glass's. Springs hindered gas molecules from forming while it was hot, and where there is Si they also hinder any O from bonding to C or H. The density is an input. So fast a quench leaves far more dangling bonds than a real film has, and the composition may really crystallise or unmix. VASP then calculated the cells in r²SCAN+rVV10 at one k-point, without spin. A cell counts as relaxed if no force is over 0.15 eV/Å. A learned potential proposes how the ions follow a strain or a field, and directions in which it slides are pinned. That can leave one cell's modulus a fifth too high. The moduli are Voigt's averages, an upper bound. Neighbours are counted within 0.4 Å of the sum of their covalent radii but not across four-membered rings, and their means are over the atoms other than hydrogen. The mean bond length averages each kind of bond's median, and leaves out bonds to hydrogen. The formation energy is from the elements' crystals and molecules, whose runs had their own cutoff and k-meshes, with no correction. The electrons' responses are plain r²SCAN's. The spectrum is of independent electrons on a finer mesh, with the empty bands raised by HSE06's shift. The index is at 633 nm, from ε∞ in a finite field, with that spectrum's dispersion. A defect's absorption can pull a cell's index below √ε∞.", "check_against_measurements": {"summary": "Against measurements on deposited films, at their measured densities, this method's mean error, and its root-mean-square error in a change, were: Young's modulus 15% high and 31% (9 cases, and 4 with no value); index 31% high and 76% (10 cases, and 7 with no value); dielectric constant κ 4% low and 23% (13 cases, and 1 with no value). Over amorphous materials of all sorts, they were 1% high and 2% for 50 bond lengths, and 1% high and 13% for 53 coordination numbers. The index did no better than predicting no change. No formation energy or thermal conductivity was compared.", "properties": {"Young's modulus": {"bar": "missed, with an error in a change of 31%, against a bar of 22% and 143% for predicting no change", "least_change_taken_as_resolved": "37%"}, "dielectric constant κ": {"bar": "missed, with an error in a change of 23%, against a bar of 15% and 40% for predicting no change", "least_change_taken_as_resolved": "27%"}, "mean bond length": {"bar": "missed, with an error in a change of 2.7% among films, against a bar of 2% and 22% for predicting no change", "least_change_taken_as_resolved": "4%"}, "mean coordination number": {"bar": "missed, with an error in a change of 13% (15% among films), against a bar of 10% and 69% for predicting no change", "least_change_taken_as_resolved": "17%"}}, "failed": {"refractive index": "an error in a change of 76%, against a bar of 3.5% and 18% for predicting no change"}}, "atoms_in_the_cell": {"H": 38, "N": 38, "Si": 50}, "density_g_per_cm3": 1.985, "youngs_modulus_gpa": 86.169, "mean_coordination": 3.568, "mean_bond_length_angstrom": 1.858, "formation_energy_ev_per_atom": -0.515, "pressure_gpa": -1.6, "static_dielectric_constant": 6.323, "refractive_index": 2.117, "bulk_modulus_gpa": 53.729, "shear_modulus_gpa": 34.951, "electronic_dielectric_constant": 4.081, "hse06_gap_between_levels_at_gamma_ev": 1.88, "failures": [], "structure_from_the_learned_potential": {"cubic_cell_side_angstrom": 11.821, "positions_angstrom": {"H": [[2.505, 0.104, 10.915], [9.078, 8.858, 5.988], [6.259, 6.382, 6.649], [2.707, 9.524, 10.991], [3.106, 8.956, 3.887], [4.447, 2.241, 6.167], [5.577, 10.318, 0.668], [0.24, 7.784, 4.732], [2.216, 1.72, 6.715], [3.405, 1.069, 8.901], [11.606, 2.799, 2.723], [1.129, 6.68, 11.162], [8.434, 7.268, 7.152], [0.312, 7.545, 2.992], [4.604, 9.645, 7.811], [3.568, 7.335, 0.626], [11.207, 10.125, 4.419], [0.351, 0.347, 3.623], [4.405, 10.65, 4.284], [4.266, 0.074, 2.23], [8.644, 1.375, 11.684], [4.625, 10.292, 10.116], [6.962, 7.964, 1.48], [4.186, 8.754, 5.98], [10.22, 6.545, 5.28], [3.701, 11.657, 6.502], [2.25, 4.356, 5.742], [9.589, 5.455, 11.728], [10.659, 2.545, 10.737], [9.927, 11.662, 1.179], [3.701, 6.034, 8.01], [5.979, 0.749, 11.691], [9.095, 9.937, 2.14], [2.612, 3.498, 8.614], [9.144, 3.287, 1.434], [2.855, 2.189, 2.048], [4.44, 5.09, 5.9], [4.761, 3.246, 10.896]], "N": [[0.66, 8.705, 7.153], [10.314, 1.723, 8.28], [9.426, 5.144, 10.772], [4.194, 3.606, 3.658], [0.913, 6.253, 6.878], [2.133, 7.741, 9.163], [3.327, 5.474, 10.513], [8.182, 10.82, 4.504], [10.033, 4.55, 8.349], [6.903, 9.693, 8.939], [8.972, 3.329, 6.556], [7.216, 0.034, 2.091], [11.205, 6.907, 9.309], [11.049, 10.904, 7.978], [0.159, 9.354, 10.206], [7.935, 10.718, 11.447], [0.37, 3.441, 7.26], [0.56, 4.503, 9.932], [8.71, 4.81, 4.102], [5.702, 1.104, 4.152], [9.553, 9.229, 9.801], [7.732, 5.597, 1.488], [0.954, 1.656, 9.477], [8.282, 1.809, 4.242], [4.616, 4.9, 1.078], [2.933, 1.001, 4.309], [6.494, 3.467, 5.432], [6.632, 2.99, 2.102], [6.256, 5.307, 10.497], [4.932, 7.695, 9.597], [10.471, 0.015, 10.465], [10.45, 0.52, 5.617], [7.415, 7.811, 10.88], [5.892, 5.411, 3.592], [11.759, 4.548, 4.699], [8.392, 0.128, 6.975], [1.915, 10.705, 8.73], [1.185, 11.246, 5.965]], "Si": [[6.972, 1.488, 3.064], [10.376, 5.533, 4.209], [7.357, 6.388, 7.663], [5.293, 4.077, 2.401], [7.878, 10.401, 2.871], [4.91, 7.017, 3.47], [8.775, 0.431, 5.196], [0.874, 4.682, 6.178], [10.763, 8.121, 10.474], [10.116, 0.338, 7.312], [2.796, 2.541, 3.497], [9.261, 0.029, 11.701], [1.169, 7.67, 5.849], [0.781, 3.696, 3.372], [6.462, 6.869, 9.793], [6.821, 1.049, 7.697], [10.766, 10.402, 9.593], [3.385, 7.983, 4.994], [7.95, 9.377, 10.3], [7.814, 4.316, 10.501], [2.529, 0.525, 5.919], [1.82, 9.328, 9.844], [1.406, 5.232, 1.646], [7.831, 3.864, 1.046], [4.334, 0.174, 3.702], [0.794, 10.39, 7.412], [6.586, 11.388, 0.512], [2.213, 0.439, 9.504], [0.691, 7.32, 8.241], [10.482, 3.203, 7.431], [1.178, 3.269, 8.823], [7.935, 7.212, 0.647], [10.778, 5.268, 9.661], [11.708, 11.458, 4.82], [6.998, 10.63, 7.439], [11.068, 1.485, 9.812], [8.348, 4.297, 8.007], [6.971, 8.244, 3.641], [3.579, 6.256, 1.645], [5.188, 4.381, 4.87], [5.829, 1.856, 5.737], [10.109, 7.929, 0.858], [5.196, 9.351, 9.131], [1.643, 5.299, 11.087], [8.19, 3.41, 5.042], [11.325, 6.566, 2.231], [7.626, 5.884, 3.219], [3.518, 6.744, 9.298], [7.769, 9.427, 5.545], [4.759, 4.698, 11.166]]}}, "structure_relaxed_by_dft": {"cubic_cell_side_angstrom": 11.821, "positions_angstrom": {"H": [[2.484, 0.064, 10.91], [9.088, 8.826, 5.945], [6.344, 6.533, 6.659], [2.697, 9.483, 10.974], [3.211, 9.069, 4.197], [4.446, 2.251, 6.194], [5.568, 10.349, 0.683], [0.408, 7.751, 4.638], [2.225, 1.736, 6.673], [3.406, 1.046, 8.893], [11.622, 2.773, 2.674], [1.103, 6.679, 11.179], [8.549, 7.28, 7.324], [0.307, 7.51, 2.982], [4.473, 9.742, 7.95], [3.544, 7.382, 0.648], [11.189, 10.124, 4.389], [0.34, 0.376, 3.61], [4.478, 10.643, 4.276], [4.289, 0.074, 2.208], [8.666, 1.372, 11.697], [4.692, 10.237, 10.29], [6.982, 7.97, 1.519], [4.309, 8.49, 6.241], [10.264, 6.556, 5.238], [3.682, 11.632, 6.498], [2.27, 4.345, 5.718], [9.566, 5.555, 11.664], [10.655, 2.539, 10.728], [9.961, 11.62, 1.165], [3.684, 5.989, 7.983], [5.957, 0.794, 11.671], [9.079, 10.054, 2.143], [2.632, 3.483, 8.578], [9.137, 3.296, 1.427], [2.883, 2.197, 2.03], [4.433, 5.091, 5.949], [4.72, 3.225, 10.958]], "N": [[0.671, 8.682, 7.108], [10.326, 1.702, 8.259], [9.404, 5.133, 10.746], [4.178, 3.619, 3.676], [0.896, 6.229, 6.847], [2.115, 7.713, 9.132], [3.317, 5.482, 10.516], [8.148, 10.841, 4.51], [10.052, 4.514, 8.347], [6.882, 9.669, 8.93], [8.971, 3.341, 6.548], [7.197, 0.084, 2.073], [11.178, 6.89, 9.284], [11.027, 10.868, 7.943], [0.133, 9.31, 10.158], [7.911, 10.742, 11.434], [0.374, 3.424, 7.234], [0.574, 4.501, 9.907], [8.705, 4.823, 4.096], [5.699, 1.144, 4.143], [9.524, 9.212, 9.795], [7.716, 5.611, 1.493], [0.951, 1.637, 9.457], [8.28, 1.827, 4.23], [4.597, 4.931, 1.096], [2.959, 0.99, 4.292], [6.493, 3.474, 5.417], [6.624, 3.033, 2.103], [6.234, 5.294, 10.501], [4.92, 7.679, 9.567], [10.456, 11.814, 10.433], [10.428, 0.512, 5.603], [7.372, 7.832, 10.917], [5.873, 5.431, 3.613], [11.768, 4.529, 4.656], [8.372, 0.146, 6.979], [1.88, 10.685, 8.716], [1.164, 11.255, 5.947]], "Si": [[6.965, 1.527, 3.049], [10.383, 5.532, 4.167], [7.398, 6.429, 7.713], [5.276, 4.1, 2.416], [7.857, 10.453, 2.867], [4.888, 7.028, 3.476], [8.75, 0.445, 5.197], [0.883, 4.657, 6.145], [10.725, 8.092, 10.467], [10.106, 0.32, 7.297], [2.802, 2.532, 3.487], [9.271, 0.012, 11.7], [1.233, 7.636, 5.842], [0.784, 3.679, 3.332], [6.442, 6.871, 9.824], [6.808, 1.037, 7.707], [10.745, 10.375, 9.563], [3.479, 7.932, 5.139], [7.925, 9.385, 10.305], [7.803, 4.301, 10.484], [2.524, 0.518, 5.899], [1.798, 9.298, 9.826], [1.389, 5.222, 1.632], [7.828, 3.888, 1.046], [4.368, 0.168, 3.684], [0.782, 10.369, 7.384], [6.565, 11.43, 0.496], [2.208, 0.412, 9.494], [0.662, 7.3, 8.214], [10.491, 3.18, 7.415], [1.194, 3.252, 8.801], [7.975, 7.228, 0.661], [10.774, 5.254, 9.653], [11.69, 11.461, 4.797], [7.007, 10.606, 7.422], [11.065, 1.47, 9.801], [8.373, 4.315, 8.001], [6.961, 8.27, 3.56], [3.549, 6.281, 1.649], [5.171, 4.387, 4.897], [5.827, 1.858, 5.749], [10.132, 8.017, 0.863], [5.173, 9.365, 9.196], [1.637, 5.3, 11.078], [8.184, 3.42, 5.033], [11.31, 6.553, 2.183], [7.603, 5.896, 3.223], [3.507, 6.722, 9.264], [7.782, 9.422, 5.521], [4.736, 4.69, 11.185]]}}, "run_times": ["melt and quenches on learned NEPs in LAMMPS, and an anneal on PET-MAD-S 1.6, 6 runs (126 to 127 atoms): 2,890 to 9,506 s each on 4 vCPUs (AMD EPYC, Intel Xeon).", "r²SCAN+rVV10 relaxation in VASP, 6 runs (126 to 127 atoms): 734 to 2,472 s each on 16 vCPUs (AMD EPYC).", "r²SCAN response to a field in VASP, with no result, 2 runs: 153 to 175 s each on 16 vCPUs (AMD EPYC).", "r²SCAN+rVV10 elastic constants in VASP, 5 runs (126 to 127 atoms): 1,283 to 2,398 s each on 16 vCPUs (AMD EPYC).", "HSE06 levels in VASP, 4 runs (126 to 127 atoms): 137 to 212 s each on 16 vCPUs (AMD EPYC).", "r²SCAN optical spectrum in VASP, 4 runs (126 to 127 atoms): 814 to 1,282 s each on 16 vCPUs (AMD EPYC).", "r²SCAN response to a field in VASP, 2 runs (126 to 127 atoms): 1,982 to 3,988 s each on 16 vCPUs (AMD EPYC).", "r²SCAN+rVV10 force constants in VASP, 2 runs (126 to 127 atoms): 1,056 to 1,130 s each on 16 vCPUs (AMD EPYC).", "r²SCAN response to a field in VASP (again, by damped steps, as the Born charges had missed their sum rule) (127 atoms): 2,128 s on 16 vCPUs (AMD EPYC).", "r²SCAN+rVV10 elastic constants in VASP, with no result: 1,881 s on 16 vCPUs (AMD EPYC)."]}